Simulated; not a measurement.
{"material": "amorphous SiO₂/largely crystalline HfO₂ with an oxide layer of 75% Zr and 25% Mg", "family": "dipole layers between amorphous silica and largely crystalline hafnia", "design": {"dopant": "Mg", "codopant": "Zr", "share": 75}, "added_cations_1e14_per_cm2": {"Mg": 1.81, "Zr": 5.44}, "method": "Learned potentials made this structure. NEP89 quenched the two films, and PET-MAD relaxed them, and then, with every mass set to 25 u, melted the middle of the stack at 5000 K, held it at 3200 K for 4.5 ps, cooled it to 1400 K in 9 ps and then to 100 K, and relaxed it. r²SCAN at 500 eV (PAW, Γ point, dipole correction) then relaxed it for up to 12 steps, towards 0.12 eV/Å. Atoms tagged 0 stayed where the potentials put them, and those tagged 2 moved as one body. The undoped stacks' and crystalline oxides' values were calculated beforehand in the DFT code, with the same PAW files. A threshold shift is the vacuum step of a blank, which is the same stack with a layer of HfO₂, less this stack's.", "check_against_measurements": "This method missed its check: for six elements, differences between mean shifts were 0.32 V off, where 0.25 was allowed and predicting no change gives 0.44. That supports a large change's direction, and not its size. The other quantities are unchecked. No measured shift was compared for Zr.", "limits": "There is no silicon channel, gate metal or fixed charge, and the layer was put at the interface by hand. The potentials have no explicit long-range electrostatics. PET-MAD's energies favour large dipoles more than r²SCAN's do, so it probably exaggerates differences between layers. The slab's free faces can set its gap. The melt's height is fixed by an assumed volume for each oxide, which the added thickness mostly repeats.", "note": "This is one small glass. Its step scatters from glass to glass by 0.6 to 1.2 V, depending on the layer, so only the mean of many is a prediction. A state's shares are as the DFT code divides it among the atoms, and another division would give other shares.", "zero_of_the_shifts": "The blank only adds HfO₂ to HfO₂, which should shift nothing, yet its vacuum step lies 0.26 ± 0.05 V from that of the stack with no layer, for an unknown cause. So the zero of these shifts is unsure by about that much, and those from the blank were mostly more negative than the measured ones. This layer's mean shift is negative from the blank and positive from the stack with no layer, so the calculation doesn't show which way it moves a threshold.", "threshold_shift_of_all_cells_V": {"mean": -0.092, "standard_error": 0.061, "cells": 128, "mean_from_the_stack_with_no_layer": 0.173}, "r2SCAN": {"vacuum_step_hafnia_less_silica_eV": -0.736, "slab_gap_eV": 3.914, "highest_filled_state_shares": {"Si": 0.0, "O": 0.95, "Hf": 0.04, "Zr": 0.0, "Mg": 0.0}, "lowest_empty_state_shares": {"Si": 0.01, "O": 0.31, "Hf": 0.02, "Zr": 0.65, "Mg": 0.0}, "threshold_shift_V": -1.347, "largest_force_left_eV_per_angstrom": 0.1, "dopants": {"Mg": {"effective_coordination_number": 3.84, "oxygen_bond_angstrom": 1.978, "share_of_its_oxygens_on_Si": 0.43, "share_of_its_oxygens_on_Hf": 0.57}, "Zr": {"effective_coordination_number": 5.17, "oxygen_bond_angstrom": 2.07, "share_of_its_oxygens_on_Si": 0.42, "share_of_its_oxygens_on_Hf": 0.5}}, "Si_O_Si_bridges": 40, "oxygens_on_one_Si": 16, "O_O_bonds": 0}, "structure_from_the_learned_potentials": {"cell_angstrom": [10.5, 10.5, 29.0], "elements": "Si Si Si O O Si O Si O O O O O Si O Si O Si O O O Si O O Si O O O O O Si Si Si O Si Si O Si O O O O Si O Si O O O O O Si Si O O O Si Si O O O Si O O Si O O O O O O O O Hf O O O Hf O O O O O O O O O O O Hf Hf O O O O Hf O Hf Hf Hf Hf Hf O O O O Hf O Hf O Hf Hf O O O O Hf O O Hf O Hf Hf Hf O O Hf Hf O Hf Hf O O O O Hf O O O O O O O O O Zr O Mg O O O Zr Zr O Zr O O O O O Zr Mg O Zr O O O", "tags": "1000001001111010101000100000111111001100000110100011111111101111011010001222122122122221111112211121212112121222112111222112211122122121112212211111111111111111111111", "positions_angstrom": [[3.738, 9.444, 12.475], [4.351, 6.326, 9.021], [2.448, 8.462, 8.173], [2.838, 4.144, 6.332], [7.627, 9.33, 5.475], [5.653, 1.527, 7.922], [5.246, 0.7, 9.216], [7.677, 0.293, 6.169], [6.146, 0.677, 6.603], [5.38, 5.522, 12.656], [6.575, 8.165, 14.883], [3.924, 6.299, 10.579], [4.779, 10.176, 13.434], [7.079, 5.138, 6.275], [10.192, 0.415, 12.001], [1.261, 4.443, 6.582], [0.893, 5.943, 10.218], [0.442, 7.311, 6.523], [9.342, 7.916, 14.957], [1.574, 8.473, 6.789], [0.241, 3.421, 5.781], [9.214, 2.897, 6.098], [7.74, 5.724, 15.284], [8.537, 1.519, 5.438], [8.112, 7.9, 6.105], [5.745, 7.101, 8.863], [7.882, 7.853, 7.726], [10.353, 6.924, 7.974], [10.295, 3.71, 10.865], [4.285, 9.526, 10.952], [0.326, 7.285, 9.537], [8.673, 0.524, 11.329], [8.412, 8.0, 11.184], [9.941, 7.95, 10.692], [7.291, 6.694, 8.715], [4.309, 4.074, 7.011], [10.096, 9.39, 17.956], [9.437, 8.0, 18.638], [3.362, 9.729, 8.52], [4.557, 2.524, 7.323], [8.149, 4.062, 5.713], [8.451, 0.153, 7.587], [8.473, 1.536, 8.455], [8.003, 9.56, 11.011], [3.919, 0.023, 9.768], [7.405, 5.312, 7.867], [1.468, 8.407, 9.436], [3.285, 7.091, 8.087], [7.002, 2.208, 8.525], [9.685, 7.836, 5.67], [8.029, 8.388, 14.139], [9.455, 3.914, 12.295], [7.806, 6.817, 10.226], [2.8, 5.656, 13.021], [7.936, 4.237, 11.928], [1.107, 0.678, 12.743], [2.936, 2.475, 11.124], [9.023, 1.233, 9.917], [1.84, 2.175, 12.354], [4.376, 4.826, 8.446], [4.01, 6.28, 12.188], [9.722, 4.216, 16.075], [4.404, 2.85, 11.654], [0.917, 4.385, 9.839], [0.984, 4.418, 8.202], [2.31, 3.754, 10.367], [2.876, 1.184, 10.179], [9.368, 2.627, 7.695], [2.209, 10.045, 12.382], [7.318, 6.586, 5.54], [1.026, 5.926, 5.945], [5.529, 4.662, 6.085], [1.408, 9.693, 19.431], [3.885, 6.208, 21.739], [6.372, 0.961, 23.498], [3.885, 9.707, 21.741], [4.403, 2.764, 19.205], [6.414, 6.208, 21.541], [1.167, 6.204, 21.562], [5.225, 4.541, 19.88], [6.371, 4.459, 23.496], [3.572, 0.954, 23.559], [5.114, 0.914, 19.891], [8.812, 7.956, 23.562], [1.126, 4.454, 23.519], [6.372, 7.964, 23.491], [9.141, 2.701, 21.747], [10.272, 5.088, 13.132], [6.196, 9.804, 19.325], [3.91, 7.868, 18.081], [5.195, 7.942, 19.817], [0.034, 4.668, 19.955], [6.274, 2.934, 14.215], [6.414, 9.715, 21.537], [2.423, 6.205, 23.142], [4.572, 4.603, 15.649], [1.788, 5.775, 19.536], [9.327, 0.845, 17.927], [10.259, 0.952, 22.042], [0.026, 2.489, 15.368], [7.664, 9.706, 23.126], [2.418, 9.367, 17.636], [1.168, 9.706, 21.561], [1.782, 3.409, 14.998], [9.639, 2.703, 18.534], [2.423, 2.703, 23.142], [2.968, 6.093, 17.856], [10.256, 4.452, 22.044], [5.211, 9.421, 17.574], [7.664, 6.205, 23.129], [2.423, 9.705, 23.142], [9.141, 9.704, 21.745], [2.493, 7.852, 19.625], [2.486, 1.17, 19.369], [6.416, 2.704, 21.539], [1.14, 2.632, 19.38], [1.169, 4.306, 17.877], [0.766, 1.38, 16.97], [7.664, 2.702, 23.128], [3.572, 7.955, 23.558], [5.003, 4.457, 22.023], [2.569, 4.668, 16.436], [6.481, 6.139, 19.444], [1.169, 2.699, 21.56], [3.887, 2.706, 21.743], [9.54, 4.657, 18.087], [2.04, 0.042, 16.042], [2.682, 4.038, 19.87], [5.002, 7.959, 22.02], [5.004, 0.957, 22.022], [2.714, 9.185, 14.835], [1.128, 7.956, 23.519], [8.81, 4.452, 23.56], [7.766, 4.933, 18.741], [10.257, 7.955, 22.044], [5.88, 2.603, 17.8], [8.848, 1.441, 15.956], [7.671, 0.31, 18.67], [1.128, 0.957, 23.519], [8.814, 0.952, 23.561], [1.345, 6.086, 15.386], [9.142, 6.204, 21.75], [3.57, 4.456, 23.557], [3.768, 0.876, 15.885], [9.789, 5.985, 14.984], [10.437, 8.049, 19.942], [2.669, 7.266, 14.502], [9.546, 2.729, 13.487], [9.908, 6.685, 17.778], [8.095, 7.567, 12.707], [5.068, 2.495, 16.097], [7.668, 1.28, 14.272], [7.6, 1.446, 12.15], [5.89, 6.21, 15.726], [3.838, 7.822, 12.787], [0.876, 0.775, 14.357], [4.238, 7.536, 15.818], [7.854, 7.957, 19.055], [3.44, 3.044, 17.41], [6.103, 3.661, 12.416], [1.633, 4.219, 13.243], [0.01, 0.774, 19.815], [4.927, 9.568, 15.37], [5.665, 6.532, 17.662], [6.236, 0.709, 15.536], [8.18, 9.951, 13.851]]}, "structure_after_r2SCAN": {"cell_angstrom": [10.5, 10.5, 29.0], "elements": "Si Si Si O O Si O Si O O O O O Si O Si O Si O O O Si O O Si O O O O O Si Si Si O Si Si O Si O O O O Si O Si O O O O O Si Si O O O Si Si O O O Si O O Si O O O O O O O O Hf O O O Hf O O O O O O O O O O O Hf Hf O O O O Hf O Hf Hf Hf Hf Hf O O O O Hf O Hf O Hf Hf O O O O Hf O O Hf O Hf Hf Hf O O Hf Hf O Hf Hf O O O O Hf O O O O O O O O O Zr O Mg O O O Zr Zr O Zr O O O O O Zr Mg O Zr O O O", "tags": "1000001001111010101000100000111111001100000110100011111111101111011010001222122122122221111112211121212112121222112111222112211122122121112212211111111111111111111111", "positions_angstrom": [[3.726, 9.362, 12.441], [4.351, 6.326, 9.021], [2.448, 8.462, 8.173], [2.838, 4.144, 6.332], [7.627, 9.33, 5.475], [5.653, 1.527, 7.922], [5.274, 0.673, 9.208], [7.677, 0.293, 6.169], [6.146, 0.677, 6.603], [5.363, 5.453, 12.797], [6.525, 7.973, 14.787], [3.998, 6.215, 10.59], [4.738, 10.12, 13.411], [7.079, 5.138, 6.275], [10.174, 0.288, 11.96], [1.261, 4.443, 6.582], [0.968, 5.932, 10.2], [0.442, 7.311, 6.523], [9.282, 7.778, 14.916], [1.574, 8.473, 6.789], [0.241, 3.421, 5.781], [9.214, 2.897, 6.098], [7.704, 5.525, 15.122], [8.537, 1.519, 5.438], [8.112, 7.9, 6.105], [5.745, 7.101, 8.863], [7.882, 7.853, 7.726], [10.353, 6.924, 7.974], [10.285, 3.744, 10.885], [4.308, 9.471, 10.929], [0.351, 7.26, 9.538], [8.668, 0.442, 11.286], [8.424, 7.933, 11.153], [9.963, 7.88, 10.717], [7.291, 6.694, 8.715], [4.309, 4.074, 7.011], [10.054, 9.053, 17.796], [9.358, 7.67, 18.44], [3.362, 9.729, 8.52], [4.557, 2.524, 7.323], [8.149, 4.062, 5.713], [8.451, 0.153, 7.587], [8.473, 1.536, 8.455], [8.009, 9.483, 10.925], [3.951, -0.005, 9.767], [7.405, 5.312, 7.867], [1.469, 8.403, 9.434], [3.285, 7.091, 8.087], [7.002, 2.208, 8.525], [9.685, 7.836, 5.67], [7.983, 8.222, 14.068], [9.431, 3.867, 12.326], [7.847, 6.743, 10.196], [2.77, 5.596, 12.956], [7.902, 4.136, 11.933], [1.093, 0.552, 12.686], [2.903, 2.424, 11.142], [9.029, 1.219, 9.91], [1.794, 2.051, 12.321], [4.376, 4.826, 8.446], [4.033, 6.205, 12.195], [9.639, 3.955, 16.046], [4.356, 2.815, 11.712], [0.923, 4.369, 9.846], [0.984, 4.418, 8.202], [2.296, 3.692, 10.358], [2.913, 1.155, 10.168], [9.368, 2.627, 7.695], [2.187, 9.92, 12.3], [7.318, 6.586, 5.54], [1.026, 5.926, 5.945], [5.529, 4.662, 6.085], [1.38, 9.3, 19.288], [3.861, 5.801, 21.59], [6.348, 0.554, 23.35], [3.861, 9.3, 21.592], [4.422, 2.378, 19.092], [6.39, 5.801, 21.393], [1.143, 5.797, 21.414], [5.187, 4.172, 19.729], [6.347, 4.052, 23.347], [3.549, 0.547, 23.41], [5.106, 0.516, 19.746], [8.788, 7.549, 23.413], [1.103, 4.047, 23.37], [6.348, 7.557, 23.343], [9.117, 2.294, 21.598], [10.187, 5.021, 13.224], [6.225, 9.415, 19.189], [3.884, 7.553, 17.936], [5.156, 7.564, 19.672], [0.076, 4.298, 19.84], [6.28, 2.764, 14.201], [6.39, 9.308, 21.389], [2.4, 5.798, 22.993], [4.532, 4.32, 15.534], [1.87, 5.359, 19.47], [9.292, 0.511, 17.802], [10.235, 0.546, 21.893], [0.008, 2.301, 15.304], [7.641, 9.299, 22.978], [2.365, 8.998, 17.473], [1.144, 9.299, 21.412], [1.764, 3.191, 14.932], [9.602, 2.362, 18.444], [2.399, 2.296, 22.993], [3.112, 5.699, 17.851], [10.232, 4.045, 21.896], [5.2, 9.094, 17.455], [7.641, 5.798, 22.98], [2.4, 9.298, 22.994], [9.117, 9.297, 21.596], [2.47, 7.515, 19.496], [2.446, 0.707, 19.223], [6.392, 2.297, 21.39], [1.155, 2.211, 19.18], [1.157, 4.088, 17.775], [0.786, 1.186, 16.934], [7.64, 2.295, 22.979], [3.548, 7.548, 23.409], [4.979, 4.05, 21.874], [2.596, 4.414, 16.361], [6.378, 5.767, 19.289], [1.145, 2.292, 21.411], [3.863, 2.299, 21.594], [9.524, 4.298, 18.072], [2.007, -0.196, 15.978], [2.681, 3.58, 19.75], [4.978, 7.552, 21.872], [4.98, 0.55, 21.873], [2.706, 9.007, 14.717], [1.104, 7.549, 23.37], [8.787, 4.045, 23.411], [7.858, 4.666, 18.91], [10.233, 7.548, 21.895], [5.884, 2.339, 17.686], [8.878, 1.156, 15.85], [7.611, 0.018, 18.484], [1.104, 0.55, 23.37], [8.79, 0.545, 23.412], [1.378, 5.848, 15.35], [9.118, 5.798, 21.601], [3.547, 4.05, 23.408], [3.751, 0.588, 15.902], [9.741, 5.878, 15.196], [10.371, 7.581, 19.731], [2.606, 7.096, 14.438], [9.555, 2.606, 13.431], [9.684, 6.382, 17.441], [8.045, 7.445, 12.632], [5.031, 2.233, 16.003], [7.64, 1.088, 14.217], [7.577, 1.328, 12.118], [5.838, 5.959, 15.493], [3.885, 7.746, 12.751], [0.871, 0.587, 14.303], [4.169, 7.278, 15.719], [7.788, 7.703, 18.891], [3.406, 2.733, 17.332], [6.088, 3.569, 12.454], [1.535, 4.254, 13.331], [-0.03, 0.394, 19.668], [4.898, 9.337, 15.298], [5.72, 6.199, 17.451], [6.213, 0.486, 15.462], [8.14, 9.778, 13.756]]}, "run_times": ["melt and quench of 2 cells with the learned potential PET-MAD, 64 runs (166 atoms): 2,265 to 5,915 s each on 4 vCPUs (AMD EPYC, Intel Xeon).", "r²SCAN relaxation, 128 runs (166 atoms): 116 to 1,186 s each on 16 vCPUs (AMD EPYC, Intel Xeon).", "HSE06 single point, 4 runs (166 atoms): 663 to 795 s each on 16 vCPUs (AMD EPYC, Intel Xeon)."]}